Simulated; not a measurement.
{"formula": "MnPdRhS4", "space_group": "Imma", "property": "orbital make-up of the electronic states", "method": {"name": "r²SCAN, with Löwdin's projections of the states", "program": "our DFT code", "known_error": "In our tests on 61 crystals, our DFT code and VASP agreed within 0.05 eV on a centre and 1 point on a share nine times in ten, but another choice of orbitals often changes a share by 10 to 60% of itself, and typically moves a centre by 0.1 eV, or by 0.3 for an early metal's d and 0.7 for a metal's p."}, "notes": ["Our DFT code projects the states on free atoms' orbitals, made orthogonal by Löwdin's method, and our own script averages over energy, so counts and shares are approximate.", "A shell's centre is the mean energy of the middle 80% of its filled states, over all its element's atoms, and its marks are the means around their 10% and 90% points. Its count includes its share of the bonds, so a formally empty shell has one too.", "Energies are from the Fermi level, and states are counted down to −12 eV, or −17 for S 3p. A shell may have gaps between its marks, so its centre is a mean and needn't be a level. Weight in a distant band can pull a mark far out, and the centre too.", "Densities of states are of both spins, and are converged to about 5%, except beside narrow peaks and in dips. Those at the Fermi level are averaged over about 0.1 eV, so beside a steep edge they take in its tail.", "The rest of the states lies in shells that aren't named, such as most elements' outer s, or in no orbital, as between the atoms. Most metals' empty p shells aren't projected on, so their neighbours' counts and shares take in part of that weight.", "The remaining notes are on the crystal's structure and ground state.", "Without a U, r²SCAN can turn an insulating sulfide or selenide with moments into a metal, as r²SCAN did GaV₄S₈ in our tests, though most such metals had no gap in HSE06 either.", "r²SCAN can give a metal moments that are too large, or that the real one lacks, and can choose the wrong order."], "structure": {"cell": {"a": 6.969, "b": 7.105, "c": 9.853}, "sites": [["Mn", "4c", 0.25, 0.25, 0.25], ["Pd", "4e", 0, 0.25, 0.6252], ["Rh", "4a", 0, 0, 0], ["S", "8h", 0, 0.0223, 0.2412], ["S", "8i", 0.2252, 0.25, 0.0101]], "relaxed_in": "r²SCAN", "starting_structure": "a calculated one from the Alexandria database"}, "values": {"filled_shells": {"Mn 3d": {"electrons_per_atom": 5.3, "centre_eV": -3.52, "lower_mark_eV": -5.3, "upper_mark_eV": -1.4}, "Pd 4d": {"electrons_per_atom": 9.0, "centre_eV": -2.81, "lower_mark_eV": -5.3, "upper_mark_eV": -0.8}, "Rh 4d": {"electrons_per_atom": 7.8, "centre_eV": -2.93, "lower_mark_eV": -5.7, "upper_mark_eV": -0.9}, "S 3p": {"electrons_per_atom": 4.5, "centre_eV": -4.12, "lower_mark_eV": -6.2, "upper_mark_eV": -1.1}}, "states_at_the_fermi_level_per_eV_per_atom": 0.52, "mean_states_per_eV_per_atom_in_ranges_from_the_fermi_level": {"−1.5 to 0 eV": 0.67, "−0.3 to 0 eV": 0.59, "0 to 0.3 eV": 0.35, "0 to 1.5 eV": 0.44}, "shares_at_the_fermi_level_percent": {"S 3p": 48, "Pd 4d": 24, "Rh 4d": 15, "Mn 3d": 8, "the rest": 6}, "states_at_the_fermi_level_per_eV_per_atom_of_its_element": {"Mn 3d": 0.29, "Pd 4d": 0.86, "Rh 4d": 0.55, "S 3p": 0.44}}, "ground_state": {"method": "r²SCAN", "program": "our DFT code", "energy_above_hull_meV_per_atom": 57, "magnetic_order": "ferrimagnetic"}, "notes_on_the_results": {"notes": ["Within 1.5 eV of the Fermi level the density of states, per eV and atom and averaged over about 0.1 eV, is highest (0.84) at −0.95 eV. Within 1.5 eV of the Fermi level it is lowest (0.20) at +0.40 eV."]}, "run_times": {"this_property": ["Our DFT code, r²SCAN single point with density of states (14 atoms, 6×6×6 k-mesh, 12×12×12 k-mesh for the density of states, spin-polarised): 71 s on 16 vCPUs (AMD EPYC)."]}}